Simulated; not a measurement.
{"material": "amorphous Ti₀.₇Zr₀.₃O₂ on 4H-SiC", "family": "amorphous insulators on GaN and silicon carbide", "design": {"channel": "4H-SiC", "host": "Ti", "guest": "Zr", "share": 0.3, "nitrogen": 0}, "what": "one periodic stack of amorphous Ti₀.₇Zr₀.₃O₂ and 4H-SiC(0001), with two interfaces", "formula": "Ti23Zr10C120H24O78Si120", "method": "Quenched from the melt with the learned potential PET-MAD, and partly relaxed in r²SCAN with the channel's inner planes held. The barriers use this stack's line-up, HSE06 edges for the channel, and dielectric-dependent PBE0 edges for the vibrating glass. The channel is two mirrored halves, whose backs are capped with hydrogen and face each other across a gap.", "check_against_measurements": {"summary": "Barriers for holes were compared with 18 photoemission values from three groups, mostly of simple oxides on GaN. A change of insulator within one group's values was 0.63 eV off, against 1.03 eV for predicting no change, but among the metal oxides alone it was hardly better than predicting no change. Barriers for electrons failed the same check (1.6 eV off, no better than no change), and oxynitrides, the interface's own dipole and the other properties are unchecked.", "properties": {"barrier for holes": {"bar": "missed, with an error in a change of 0.63 eV, where 0.5 was allowed and predicting no change gives 1.03", "least_change_taken_as_resolved": "0.65 eV"}}, "failed": {"barrier for electrons": "an error in a change of 1.63 eV, against a bar of 0.50 and 1.60 for predicting no change"}}, "known_limit": "Against 12 measured cases on GaN and SiC, ten of this method's conduction edges were within about 0.8 eV, as often high as low. MgO's was about 3 eV too low, and that of an oxide of Al and Ti 1.5 eV too high. So a change in the barrier for electrons between insulators was no better than predicting none.", "caveats": ["By our own rule, a cell is partly crystallised if its cations' strongest Bragg peak is over half a perfect crystal's. Glassy ones have 0.15 to 0.4 of it, and some lie between.", "The hybrid's gaps of these glasses can miss those of real films by about 2 eV either way. Silica's is 9.9 eV against a measured 8.9 (Afanas'ev and Stesmans, 2000), and MgO's barriers on GaN are 2.3 eV for holes and 0.1 for electrons, against a measured 1.2 and 2.8 (Supardan and colleagues, 2019)."], "quench_ps": 13.8, "partly_crystallised": false, "strongest_bragg_peak_of_the_cations": 0.336, "barriers_ev": {"electrons": -0.435, "holes": 1.908}, "r2scan_gap_at_one_k_point_ev": 1.564, "largest_force_left_ev_angstrom": 0.202, "structure_from_learned_potential": {"lattice_angstrom": [[9.228, 5.328, 0.0], [-9.228, 5.328, 0.0], [0.0, 0.0, 44.288]], "sites_fractional": [["Si", 0.9944, 0.4978, 0.6186], ["Si", 0.1643, 0.8335, 0.619], ["Si", 0.0003, 0.0003, 0.6193], ["Si", 0.1644, 0.335, 0.6189], ["Si", 0.3298, 0.6671, 0.6182], ["Si", 0.3306, 0.166, 0.619], ["Si", 0.4964, 0.5041, 0.6183], ["Si", 0.6636, 0.8341, 0.6187], ["Si", 0.4971, 0.0003, 0.6176], ["Si", 0.6625, 0.3329, 0.6187], ["Si", 0.8287, 0.6662, 0.6205], ["Si", 0.8292, 0.1658, 0.6189], ["C", 0.1629, 0.666, 0.605], ["C", 0.3305, 0.9998, 0.6041], ["C", 0.1656, 0.1681, 0.6049], ["C", 0.3297, 0.5011, 0.6041], ["C", 0.4974, 0.8335, 0.604], ["C", 0.4966, 0.3351, 0.6053], ["C", 0.6651, 0.6684, 0.6048], ["C", 0.832, 0.0, 0.6054], ["C", 0.6641, 0.1671, 0.6041], ["C", 0.8288, 0.5003, 0.605], ["C", 0.9969, 0.8315, 0.6054], ["C", 0.9965, 0.3317, 0.6047], ["Si", 0.166, 0.6666, 0.5621], ["Si", 0.3326, 0.9999, 0.5618], ["Si", 0.1666, 0.167, 0.5622], ["Si", 0.3326, 0.5002, 0.5618], ["Si", 0.4996, 0.8332, 0.5617], ["Si", 0.4994, 0.3336, 0.5623], ["Si", 0.6668, 0.6671, 0.5621], ["Si", 0.8331, 1.0, 0.5623], ["Si", 0.6664, 0.1669, 0.5618], ["Si", 0.8324, 0.5003, 0.5623], ["Si", 0.9992, 0.8326, 0.5624], ["Si", 0.9993, 0.3328, 0.5621], ["C", 0.1667, 0.5, 0.5478], ["C", 0.3333, 0.8333, 0.5478], ["C", 0.1667, 1.0, 0.5478], ["C", 0.3333, 0.3333, 0.5478], ["C", 0.5, 0.6667, 0.5478], ["C", 0.5, 0.1667, 0.5478], ["C", 0.6667, 0.5, 0.5478], ["C", 0.8333, 0.8333, 0.5478], ["C", 0.6667, 1.0, 0.5478], ["C", 0.8333, 0.3333, 0.5478], ["C", 0.0, 0.6667, 0.5478], ["C", 0.0, 0.1667, 0.5478], ["Si", 0.1667, 0.5, 0.5051], ["Si", 0.3333, 0.8333, 0.5051], ["Si", 0.1667, 1.0, 0.5051], ["Si", 0.3333, 0.3333, 0.5051], ["Si", 0.5, 0.6667, 0.5051], ["Si", 0.5, 0.1667, 0.5051], ["Si", 0.6667, 0.5, 0.5051], ["Si", 0.8333, 0.8333, 0.5051], ["Si", 0.6667, 1.0, 0.5051], ["Si", 0.8333, 0.3333, 0.5051], ["Si", 0.0, 0.6667, 0.5051], ["Si", 0.0, 0.1667, 0.5051], ["C", 0.1667, 0.6667, 0.4908], ["C", 0.3333, 0.0, 0.4908], ["C", 0.1667, 0.1667, 0.4908], ["C", 0.3333, 0.5, 0.4908], ["C", 0.5, 0.8333, 0.4908], ["C", 0.5, 0.3333, 0.4908], ["C", 0.6667, 0.6667, 0.4908], ["C", 0.8333, 0.0, 0.4908], ["C", 0.6667, 0.1667, 0.4908], ["C", 0.8333, 0.5, 0.4908], ["C", 0.0, 0.8333, 0.4908], ["C", 0.0, 0.3333, 0.4908], ["Si", 0.1667, 0.6667, 0.4482], ["Si", 0.3333, 0.0, 0.4482], ["Si", 0.1667, 0.1667, 0.4482], ["Si", 0.3333, 0.5, 0.4482], ["Si", 0.5, 0.8333, 0.4482], ["Si", 0.5, 0.3333, 0.4482], ["Si", 0.6667, 0.6667, 0.4482], ["Si", 0.8333, 0.0, 0.4482], ["Si", 0.6667, 0.1667, 0.4482], ["Si", 0.8333, 0.5, 0.4482], ["Si", 0.0, 0.8333, 0.4482], ["Si", 0.0, 0.3333, 0.4482], ["C", 1.0, 0.5, 0.4341], ["C", 0.1667, 0.8333, 0.4341], ["C", 0.0, 0.0, 0.4341], ["C", 0.1667, 0.3333, 0.4341], ["C", 0.3333, 0.6667, 0.4341], ["C", 0.3333, 0.1667, 0.4341], ["C", 0.5, 0.5, 0.4341], ["C", 0.6667, 0.8333, 0.4341], ["C", 0.5, 1.0, 0.4341], ["C", 0.6667, 0.3333, 0.4341], ["C", 0.8333, 0.6667, 0.4341], ["C", 0.8333, 0.1667, 0.4341], ["Si", 1.0, 0.5, 0.3914], ["Si", 0.1667, 0.8333, 0.3914], ["Si", 0.0, 0.0, 0.3914], ["Si", 0.1667, 0.3333, 0.3914], ["Si", 0.3333, 0.6667, 0.3914], ["Si", 0.3333, 0.1667, 0.3914], ["Si", 0.5, 0.5, 0.3914], ["Si", 0.6667, 0.8333, 0.3914], ["Si", 0.5, 1.0, 0.3914], ["Si", 0.6667, 0.3333, 0.3914], ["Si", 0.8333, 0.6667, 0.3914], ["Si", 0.8333, 0.1667, 0.3914], ["C", 0.1667, 0.6667, 0.3771], ["C", 0.3333, 0.0, 0.3771], ["C", 0.1667, 0.1667, 0.3771], ["C", 0.3333, 0.5, 0.3771], ["C", 0.5, 0.8333, 0.3771], ["C", 0.5, 0.3333, 0.3771], ["C", 0.6667, 0.6667, 0.3771], ["C", 0.8333, 0.0, 0.3771], ["C", 0.6667, 0.1667, 0.3771], ["C", 0.8333, 0.5, 0.3771], ["C", 0.0, 0.8333, 0.3771], ["C", 0.0, 0.3333, 0.3771], ["H", 0.1667, 0.6667, 0.353], ["H", 0.3333, 0.0, 0.353], ["H", 0.1667, 0.1667, 0.353], ["H", 0.3333, 0.5, 0.353], ["H", 0.5, 0.8333, 0.353], ["H", 0.5, 0.3333, 0.353], ["H", 0.6667, 0.6667, 0.353], ["H", 0.8333, 0.0, 0.353], ["H", 0.6667, 0.1667, 0.353], ["H", 0.8333, 0.5, 0.353], ["H", 0.0, 0.8333, 0.353], ["H", 0.0, 0.3333, 0.353], ["Si", 0.9973, 0.5005, 0.0002], ["Si", 0.1683, 0.8416, 0.9977], ["Si", 0.0031, 0.0076, 0.0001], ["Si", 0.1704, 0.3398, 0.0008], ["Si", 0.3389, 0.6677, 0.9987], ["Si", 0.3389, 0.174, 0.9996], ["Si", 0.502, 0.5014, 0.9998], ["Si", 0.6683, 0.8388, 0.9986], ["Si", 0.5058, 0.0049, 0.999], ["Si", 0.6698, 0.3368, 0.9996], ["Si", 0.8348, 0.673, 0.9999], ["Si", 0.8336, 0.1701, 0.0009], ["C", 0.1687, 0.6709, 0.0114], ["C", 0.3369, 0.0045, 0.0128], ["C", 0.1707, 0.1719, 0.0141], ["C", 0.3362, 0.5024, 0.0148], ["C", 0.5018, 0.8364, 0.0136], ["C", 0.504, 0.3366, 0.0143], ["C", 0.6672, 0.6713, 0.0133], ["C", 0.835, 0.0033, 0.0141], ["C", 0.6691, 0.1709, 0.0146], ["C", 0.8337, 0.5049, 0.0143], ["C", 0.0024, 0.8393, 0.0137], ["C", 0.0016, 0.3357, 0.0145], ["Si", 0.1673, 0.6679, 0.0557], ["Si", 0.334, 0.0006, 0.0561], ["Si", 0.1675, 0.1676, 0.0568], ["Si", 0.3339, 0.5004, 0.0569], ["Si", 0.5003, 0.8337, 0.0563], ["Si", 0.5007, 0.3337, 0.0567], ["Si", 0.6665, 0.6676, 0.0563], ["Si", 0.8333, 0.0001, 0.0568], ["Si", 0.6668, 0.1673, 0.0569], ["Si", 0.8331, 0.5008, 0.0568], ["Si", 0.0006, 0.8344, 0.0565], ["Si", 0.0002, 0.3337, 0.057], ["C", 0.1667, 0.5, 0.0709], ["C", 0.3333, 0.8333, 0.0709], ["C", 0.1667, 1.0, 0.0709], ["C", 0.3333, 0.3333, 0.0709], ["C", 0.5, 0.6667, 0.0709], ["C", 0.5, 0.1667, 0.0709], ["C", 0.6667, 0.5, 0.0709], ["C", 0.8333, 0.8333, 0.0709], ["C", 0.6667, 1.0, 0.0709], ["C", 0.8333, 0.3333, 0.0709], ["C", 0.0, 0.6667, 0.0709], ["C", 0.0, 0.1667, 0.0709], ["Si", 0.1667, 0.5, 0.1137], ["Si", 0.3333, 0.8333, 0.1137], ["Si", 0.1667, 1.0, 0.1137], ["Si", 0.3333, 0.3333, 0.1137], ["Si", 0.5, 0.6667, 0.1137], ["Si", 0.5, 0.1667, 0.1137], ["Si", 0.6667, 0.5, 0.1137], ["Si", 0.8333, 0.8333, 0.1137], ["Si", 0.6667, 1.0, 0.1137], ["Si", 0.8333, 0.3333, 0.1137], ["Si", 0.0, 0.6667, 0.1137], ["Si", 0.0, 0.1667, 0.1137], ["C", 0.1667, 0.6667, 0.1279], ["C", 0.3333, 0.0, 0.1279], ["C", 0.1667, 0.1667, 0.1279], ["C", 0.3333, 0.5, 0.1279], ["C", 0.5, 0.8333, 0.1279], ["C", 0.5, 0.3333, 0.1279], ["C", 0.6667, 0.6667, 0.1279], ["C", 0.8333, 0.0, 0.1279], ["C", 0.6667, 0.1667, 0.1279], ["C", 0.8333, 0.5, 0.1279], ["C", 0.0, 0.8333, 0.1279], ["C", 0.0, 0.3333, 0.1279], ["Si", 0.1667, 0.6667, 0.1706], ["Si", 0.3333, 0.0, 0.1706], ["Si", 0.1667, 0.1667, 0.1706], ["Si", 0.3333, 0.5, 0.1706], ["Si", 0.5, 0.8333, 0.1706], ["Si", 0.5, 0.3333, 0.1706], ["Si", 0.6667, 0.6667, 0.1706], ["Si", 0.8333, 0.0, 0.1706], ["Si", 0.6667, 0.1667, 0.1706], ["Si", 0.8333, 0.5, 0.1706], ["Si", 0.0, 0.8333, 0.1706], ["Si", 0.0, 0.3333, 0.1706], ["C", 1.0, 0.5, 0.1846], ["C", 0.1667, 0.8333, 0.1846], ["C", 0.0, 0.0, 0.1846], ["C", 0.1667, 0.3333, 0.1846], ["C", 0.3333, 0.6667, 0.1846], ["C", 0.3333, 0.1667, 0.1846], ["C", 0.5, 0.5, 0.1846], ["C", 0.6667, 0.8333, 0.1846], ["C", 0.5, 1.0, 0.1846], ["C", 0.6667, 0.3333, 0.1846], ["C", 0.8333, 0.6667, 0.1846], ["C", 0.8333, 0.1667, 0.1846], ["Si", 1.0, 0.5, 0.2274], ["Si", 0.1667, 0.8333, 0.2274], ["Si", 0.0, 0.0, 0.2274], ["Si", 0.1667, 0.3333, 0.2274], ["Si", 0.3333, 0.6667, 0.2274], ["Si", 0.3333, 0.1667, 0.2274], ["Si", 0.5, 0.5, 0.2274], ["Si", 0.6667, 0.8333, 0.2274], ["Si", 0.5, 1.0, 0.2274], ["Si", 0.6667, 0.3333, 0.2274], ["Si", 0.8333, 0.6667, 0.2274], ["Si", 0.8333, 0.1667, 0.2274], ["C", 0.1667, 0.6667, 0.2416], ["C", 0.3333, 0.0, 0.2416], ["C", 0.1667, 0.1667, 0.2416], ["C", 0.3333, 0.5, 0.2416], ["C", 0.5, 0.8333, 0.2416], ["C", 0.5, 0.3333, 0.2416], ["C", 0.6667, 0.6667, 0.2416], ["C", 0.8333, 0.0, 0.2416], ["C", 0.6667, 0.1667, 0.2416], ["C", 0.8333, 0.5, 0.2416], ["C", 0.0, 0.8333, 0.2416], ["C", 0.0, 0.3333, 0.2416], ["H", 0.1667, 0.6667, 0.2658], ["H", 0.3333, 0.0, 0.2658], ["H", 0.1667, 0.1667, 0.2658], ["H", 0.3333, 0.5, 0.2658], ["H", 0.5, 0.8333, 0.2658], ["H", 0.5, 0.3333, 0.2658], ["H", 0.6667, 0.6667, 0.2658], ["H", 0.8333, 0.0, 0.2658], ["H", 0.6667, 0.1667, 0.2658], ["H", 0.8333, 0.5, 0.2658], ["H", 0.0, 0.8333, 0.2658], ["H", 0.0, 0.3333, 0.2658], ["Ti", 0.9641, 0.864, 0.7547], ["O", 0.8155, 0.6632, 0.6575], ["O", 0.465, 0.28, 0.7117], ["O", 0.1756, 0.8396, 0.6563], ["O", 0.1317, 0.1818, 0.9141], ["Ti", 0.275, 0.8869, 0.7457], ["Ti", 0.4574, 0.3425, 0.8357], ["O", 0.164, 0.8688, 0.9612], ["O", 0.9235, 0.5411, 0.8015], ["O", 0.5718, 0.7808, 0.7606], ["O", 0.6699, 0.3334, 0.9625], ["O", 0.5438, 0.9163, 0.906], ["Zr", 0.4111, 0.2396, 0.756], ["O", 0.3014, 0.3609, 0.8309], ["O", 0.6513, 0.1641, 0.7], ["O", 0.8832, 0.4562, 0.8635], ["Zr", 0.8499, 0.3545, 0.6873], ["O", 0.6183, 0.5229, 0.8224], ["O", 0.4811, 0.6847, 0.8402], ["O", 0.164, 0.1869, 0.7053], ["O", 0.5273, 0.0893, 0.8543], ["O", 0.8196, 0.6675, 0.7542], ["O", 0.8134, 0.1593, 0.6561], ["O", 0.3541, 0.6494, 0.9626], ["O", 0.7562, 0.7243, 0.8835], ["Ti", 0.1738, 0.3541, 0.6966], ["O", 0.9549, 0.834, 0.7077], ["O", 0.6855, 0.2238, 0.9082], ["O", 0.8315, 0.1673, 0.9634], ["O", 0.653, 0.321, 0.6558], ["O", 0.0168, 0.002, 0.6555], ["Ti", 0.9384, 0.8902, 0.8638], ["Zr", 0.863, 0.6852, 0.9198], ["Ti", 0.4964, 0.1835, 0.6835], ["O", 0.8927, 0.9783, 0.7641], ["Ti", 0.206, 0.3658, 0.7963], ["O", 0.3469, 0.5286, 0.7117], ["Zr", 0.1259, 0.5772, 0.8833], ["O", 0.0731, 0.3827, 0.8577], ["O", 0.3458, 0.9992, 0.7001], ["Ti", 0.3698, 0.7122, 0.8127], ["O", 0.4958, 0.9992, 0.6547], ["Ti", 0.4654, 0.5959, 0.7487], ["O", 0.1682, 0.9771, 0.7397], ["O", 0.343, 0.1843, 0.9622], ["Ti", 0.3316, 0.4935, 0.938], ["O", 0.8362, 0.6859, 0.9633], ["O", 0.8165, 0.5011, 0.707], ["Ti", 0.6473, 0.6835, 0.8475], ["Ti", 0.4986, 0.6631, 0.6817], ["Ti", 0.4263, 0.972, 0.8876], ["O", 0.5301, 0.0123, 0.9625], ["Ti", 0.9191, 0.3725, 0.8283], ["O", 0.2653, 0.5526, 0.9069], ["Zr", 0.1446, 0.0048, 0.689], ["O", 0.5245, 0.4764, 0.7621], ["O", 0.6243, 0.6584, 0.7092], ["O", 0.0118, 0.3493, 0.7085], ["O", 0.4293, 0.0498, 0.7616], ["Ti", 0.9589, 0.2037, 0.8759], ["O", 0.3343, 0.1568, 0.6561], ["Ti", 0.6643, 0.0046, 0.6832], ["O", 0.9791, 0.4844, 0.6548], ["Ti", 0.7262, 0.9692, 0.7551], ["O", 0.9672, 0.4747, 0.9643], ["Zr", 0.563, 0.1147, 0.8023], ["O", 0.1963, 0.6428, 0.834], ["O", 0.6749, 0.8594, 0.9614], ["O", 0.7675, 0.0068, 0.7141], ["O", 0.3722, 0.0941, 0.9096], ["O", 0.0246, 0.3376, 0.799], ["Zr", 0.0847, 0.7337, 0.8124], ["O", 0.7225, 0.4726, 0.9153], ["O", 0.8462, 0.0644, 0.9117], ["O", 0.4148, 0.4175, 0.912], ["O", 0.0162, 0.0341, 0.9629], ["O", 0.2657, 0.8061, 0.8823], ["O", 0.0118, 0.0828, 0.8581], ["O", 0.3288, 0.5596, 0.7816], ["O", 0.4929, 0.5295, 0.6549], ["O", 0.0154, 0.8882, 0.9045], ["Zr", 0.7249, 0.4979, 0.7837], ["O", 0.1702, 0.3477, 0.6556], ["Ti", 0.6882, 0.2807, 0.8689], ["O", 0.3344, 0.6767, 0.6555], ["O", 0.4283, 0.2149, 0.8062], ["Ti", 0.9994, 0.184, 0.9377], ["O", 0.5397, 0.3305, 0.8712], ["O", 0.4934, 0.4868, 0.9631], ["O", 0.9916, 0.5982, 0.9142], ["O", 0.8129, 0.189, 0.8522], ["O", 0.6508, 0.8358, 0.656], ["Ti", 0.317, 0.8198, 0.6822], ["Ti", 0.8515, 0.3966, 0.9313], ["O", 0.7111, 0.0981, 0.7772], ["O", 0.2316, 0.769, 0.7782], ["O", 0.7135, 0.3115, 0.821], ["Ti", 0.7987, 0.6557, 0.6994], ["O", 0.4929, 0.8341, 0.6986], ["O", 0.9779, 0.3365, 0.9133], ["O", 0.1697, 0.3474, 0.963], ["O", 0.6306, 0.3105, 0.7651], ["O", 0.0421, 0.8662, 0.7898], ["O", 0.2405, 0.2701, 0.7679], ["Ti", 0.6641, 0.9961, 0.9374], ["O", 0.0394, 0.8139, 0.849], ["Zr", 0.1794, 0.0246, 0.9324], ["Zr", 0.5132, 0.3188, 0.9274], ["O", 0.7923, 0.8313, 0.8312], ["O", 0.2172, 0.7395, 0.7152], ["O", 0.4651, 0.9, 0.8111]]}, "structure_after_r2scan": {"lattice_angstrom": [[9.228, 5.328, 0.0], [-9.228, 5.328, 0.0], [0.0, 0.0, 44.288]], "sites_fractional": [["Si", 0.9957, 0.4956, 0.6187], ["Si", 0.1657, 0.8308, 0.6193], ["Si", 0.0012, 0.9975, 0.62], ["Si", 0.1653, 0.3325, 0.6187], ["Si", 0.3309, 0.6644, 0.6184], ["Si", 0.3315, 0.1633, 0.6191], ["Si", 0.4972, 0.5012, 0.6182], ["Si", 0.6645, 0.8312, 0.6188], ["Si", 0.4989, 0.9973, 0.6177], ["Si", 0.6638, 0.33, 0.6187], ["Si", 0.8299, 0.6634, 0.6196], ["Si", 0.8304, 0.1628, 0.6191], ["C", 0.164, 0.6637, 0.6052], ["C", 0.3318, 0.9976, 0.6045], ["C", 0.1661, 0.1655, 0.6052], ["C", 0.3307, 0.4988, 0.6042], ["C", 0.4984, 0.8307, 0.6042], ["C", 0.4977, 0.3327, 0.6056], ["C", 0.6658, 0.666, 0.6048], ["C", 0.8331, 0.9974, 0.6058], ["C", 0.6655, 0.1647, 0.6043], ["C", 0.83, 0.4977, 0.6049], ["C", 0.9983, 0.8297, 0.6055], ["C", 0.9973, 0.3296, 0.6049], ["Si", 0.1661, 0.6662, 0.5622], ["Si", 0.3328, 0.9994, 0.562], ["Si", 0.1665, 0.1664, 0.5623], ["Si", 0.3327, 0.4998, 0.5618], ["Si", 0.4997, 0.8327, 0.5618], ["Si", 0.4994, 0.3332, 0.5623], ["Si", 0.6667, 0.6668, 0.562], ["Si", 0.8334, 0.9995, 0.5624], ["Si", 0.6666, 0.1664, 0.5619], ["Si", 0.8326, 0.4996, 0.5622], ["Si", 0.9996, 0.8324, 0.5625], ["Si", 0.9992, 0.3323, 0.5622], ["C", 0.1667, 0.5, 0.5478], ["C", 0.3333, 0.8333, 0.5478], ["C", 0.1667, 1.0, 0.5478], ["C", 0.3333, 0.3333, 0.5478], ["C", 0.5, 0.6667, 0.5478], ["C", 0.5, 0.1667, 0.5478], ["C", 0.6667, 0.5, 0.5478], ["C", 0.8333, 0.8333, 0.5478], ["C", 0.6667, 1.0, 0.5478], ["C", 0.8333, 0.3333, 0.5478], ["C", 0.0, 0.6667, 0.5478], ["C", 0.0, 0.1667, 0.5478], ["Si", 0.1667, 0.5, 0.5051], ["Si", 0.3333, 0.8333, 0.5051], ["Si", 0.1667, 1.0, 0.5051], ["Si", 0.3333, 0.3333, 0.5051], ["Si", 0.5, 0.6667, 0.5051], ["Si", 0.5, 0.1667, 0.5051], ["Si", 0.6667, 0.5, 0.5051], ["Si", 0.8333, 0.8333, 0.5051], ["Si", 0.6667, 1.0, 0.5051], ["Si", 0.8333, 0.3333, 0.5051], ["Si", 0.0, 0.6667, 0.5051], ["Si", 0.0, 0.1667, 0.5051], ["C", 0.1667, 0.6667, 0.4908], ["C", 0.3333, 0.0, 0.4908], ["C", 0.1667, 0.1667, 0.4908], ["C", 0.3333, 0.5, 0.4908], ["C", 0.5, 0.8333, 0.4908], ["C", 0.5, 0.3333, 0.4908], ["C", 0.6667, 0.6667, 0.4908], ["C", 0.8333, 0.0, 0.4908], ["C", 0.6667, 0.1667, 0.4908], ["C", 0.8333, 0.5, 0.4908], ["C", 0.0, 0.8333, 0.4908], ["C", 0.0, 0.3333, 0.4908], ["Si", 0.1667, 0.6667, 0.4482], ["Si", 0.3333, 0.0, 0.4482], ["Si", 0.1667, 0.1667, 0.4482], ["Si", 0.3333, 0.5, 0.4482], ["Si", 0.5, 0.8333, 0.4482], ["Si", 0.5, 0.3333, 0.4482], ["Si", 0.6667, 0.6667, 0.4482], ["Si", 0.8333, 0.0, 0.4482], ["Si", 0.6667, 0.1667, 0.4482], ["Si", 0.8333, 0.5, 0.4482], ["Si", 0.0, 0.8333, 0.4482], ["Si", 0.0, 0.3333, 0.4482], ["C", 1.0, 0.5, 0.4341], ["C", 0.1667, 0.8333, 0.4341], ["C", 0.0, 0.0, 0.4341], ["C", 0.1667, 0.3333, 0.4341], ["C", 0.3333, 0.6667, 0.4341], ["C", 0.3333, 0.1667, 0.4341], ["C", 0.5, 0.5, 0.4341], ["C", 0.6667, 0.8333, 0.4341], ["C", 0.5, 1.0, 0.4341], ["C", 0.6667, 0.3333, 0.4341], ["C", 0.8333, 0.6667, 0.4341], ["C", 0.8333, 0.1667, 0.4341], ["Si", 1.0, 0.5, 0.3914], ["Si", 0.1667, 0.8333, 0.3914], ["Si", 0.0, 0.0, 0.3914], ["Si", 0.1667, 0.3333, 0.3914], ["Si", 0.3333, 0.6667, 0.3914], ["Si", 0.3333, 0.1667, 0.3914], ["Si", 0.5, 0.5, 0.3914], ["Si", 0.6667, 0.8333, 0.3914], ["Si", 0.5, 1.0, 0.3914], ["Si", 0.6667, 0.3333, 0.3914], ["Si", 0.8333, 0.6667, 0.3914], ["Si", 0.8333, 0.1667, 0.3914], ["C", 0.1667, 0.6667, 0.3771], ["C", 0.3333, 0.0, 0.3771], ["C", 0.1667, 0.1667, 0.3771], ["C", 0.3333, 0.5, 0.3771], ["C", 0.5, 0.8333, 0.3771], ["C", 0.5, 0.3333, 0.3771], ["C", 0.6667, 0.6667, 0.3771], ["C", 0.8333, 0.0, 0.3771], ["C", 0.6667, 0.1667, 0.3771], ["C", 0.8333, 0.5, 0.3771], ["C", 0.0, 0.8333, 0.3771], ["C", 0.0, 0.3333, 0.3771], ["H", 0.1667, 0.6667, 0.353], ["H", 0.3333, 0.0, 0.353], ["H", 0.1667, 0.1667, 0.353], ["H", 0.3333, 0.5, 0.353], ["H", 0.5, 0.8333, 0.353], ["H", 0.5, 0.3333, 0.353], ["H", 0.6667, 0.6667, 0.353], ["H", 0.8333, 0.0, 0.353], ["H", 0.6667, 0.1667, 0.353], ["H", 0.8333, 0.5, 0.353], ["H", 0.0, 0.8333, 0.353], ["H", 0.0, 0.3333, 0.353], ["Si", 0.9969, 0.4985, 0.0008], ["Si", 0.1674, 0.8386, 0.998], ["Si", 0.0028, 0.0048, 0.0005], ["Si", 0.17, 0.3367, 0.0012], ["Si", 0.337, 0.6643, 0.9987], ["Si", 0.3381, 0.1708, 0.9994], ["Si", 0.5025, 0.5014, 0.0002], ["Si", 0.6676, 0.837, 0.9991], ["Si", 0.5048, 0.0023, 0.9995], ["Si", 0.6686, 0.3337, 1.0], ["Si", 0.8346, 0.6705, 0.9996], ["Si", 0.8333, 0.1686, 0.0013], ["C", 0.1681, 0.6689, 0.0115], ["C", 0.3362, 0.0021, 0.0128], ["C", 0.1705, 0.1695, 0.0141], ["C", 0.3354, 0.5003, 0.015], ["C", 0.5003, 0.8337, 0.0136], ["C", 0.5029, 0.3348, 0.014], ["C", 0.6682, 0.6704, 0.0134], ["C", 0.835, 0.002, 0.0141], ["C", 0.6684, 0.1685, 0.0148], ["C", 0.8329, 0.5028, 0.0143], ["C", 0.0015, 0.8367, 0.0137], ["C", 0.0018, 0.3342, 0.0146], ["Si", 0.1671, 0.6675, 0.0558], ["Si", 0.3339, 0.0002, 0.0561], ["Si", 0.1677, 0.1672, 0.0568], ["Si", 0.3336, 0.4999, 0.0571], ["Si", 0.4999, 0.8331, 0.0563], ["Si", 0.5003, 0.3332, 0.0567], ["Si", 0.6668, 0.6675, 0.0564], ["Si", 0.8333, 0.9999, 0.0568], ["Si", 0.6667, 0.1669, 0.057], ["Si", 0.8328, 0.5005, 0.0568], ["Si", 0.0002, 0.8339, 0.0565], ["Si", 0.0002, 0.3333, 0.0571], ["C", 0.1667, 0.5, 0.0709], ["C", 0.3333, 0.8333, 0.0709], ["C", 0.1667, 1.0, 0.0709], ["C", 0.3333, 0.3333, 0.0709], ["C", 0.5, 0.6667, 0.0709], ["C", 0.5, 0.1667, 0.0709], ["C", 0.6667, 0.5, 0.0709], ["C", 0.8333, 0.8333, 0.0709], ["C", 0.6667, 1.0, 0.0709], ["C", 0.8333, 0.3333, 0.0709], ["C", 0.0, 0.6667, 0.0709], ["C", 0.0, 0.1667, 0.0709], ["Si", 0.1667, 0.5, 0.1137], ["Si", 0.3333, 0.8333, 0.1137], ["Si", 0.1667, 1.0, 0.1137], ["Si", 0.3333, 0.3333, 0.1137], ["Si", 0.5, 0.6667, 0.1137], ["Si", 0.5, 0.1667, 0.1137], ["Si", 0.6667, 0.5, 0.1137], ["Si", 0.8333, 0.8333, 0.1137], ["Si", 0.6667, 1.0, 0.1137], ["Si", 0.8333, 0.3333, 0.1137], ["Si", 0.0, 0.6667, 0.1137], ["Si", 0.0, 0.1667, 0.1137], ["C", 0.1667, 0.6667, 0.1279], ["C", 0.3333, 0.0, 0.1279], ["C", 0.1667, 0.1667, 0.1279], ["C", 0.3333, 0.5, 0.1279], ["C", 0.5, 0.8333, 0.1279], ["C", 0.5, 0.3333, 0.1279], ["C", 0.6667, 0.6667, 0.1279], ["C", 0.8333, 0.0, 0.1279], ["C", 0.6667, 0.1667, 0.1279], ["C", 0.8333, 0.5, 0.1279], ["C", 0.0, 0.8333, 0.1279], ["C", 0.0, 0.3333, 0.1279], ["Si", 0.1667, 0.6667, 0.1706], ["Si", 0.3333, 0.0, 0.1706], ["Si", 0.1667, 0.1667, 0.1706], ["Si", 0.3333, 0.5, 0.1706], ["Si", 0.5, 0.8333, 0.1706], ["Si", 0.5, 0.3333, 0.1706], ["Si", 0.6667, 0.6667, 0.1706], ["Si", 0.8333, 0.0, 0.1706], ["Si", 0.6667, 0.1667, 0.1706], ["Si", 0.8333, 0.5, 0.1706], ["Si", 0.0, 0.8333, 0.1706], ["Si", 0.0, 0.3333, 0.1706], ["C", 1.0, 0.5, 0.1846], ["C", 0.1667, 0.8333, 0.1846], ["C", 0.0, 0.0, 0.1846], ["C", 0.1667, 0.3333, 0.1846], ["C", 0.3333, 0.6667, 0.1846], ["C", 0.3333, 0.1667, 0.1846], ["C", 0.5, 0.5, 0.1846], ["C", 0.6667, 0.8333, 0.1846], ["C", 0.5, 1.0, 0.1846], ["C", 0.6667, 0.3333, 0.1846], ["C", 0.8333, 0.6667, 0.1846], ["C", 0.8333, 0.1667, 0.1846], ["Si", 1.0, 0.5, 0.2274], ["Si", 0.1667, 0.8333, 0.2274], ["Si", 0.0, 0.0, 0.2274], ["Si", 0.1667, 0.3333, 0.2274], ["Si", 0.3333, 0.6667, 0.2274], ["Si", 0.3333, 0.1667, 0.2274], ["Si", 0.5, 0.5, 0.2274], ["Si", 0.6667, 0.8333, 0.2274], ["Si", 0.5, 1.0, 0.2274], ["Si", 0.6667, 0.3333, 0.2274], ["Si", 0.8333, 0.6667, 0.2274], ["Si", 0.8333, 0.1667, 0.2274], ["C", 0.1667, 0.6667, 0.2416], ["C", 0.3333, 0.0, 0.2416], ["C", 0.1667, 0.1667, 0.2416], ["C", 0.3333, 0.5, 0.2416], ["C", 0.5, 0.8333, 0.2416], ["C", 0.5, 0.3333, 0.2416], ["C", 0.6667, 0.6667, 0.2416], ["C", 0.8333, 0.0, 0.2416], ["C", 0.6667, 0.1667, 0.2416], ["C", 0.8333, 0.5, 0.2416], ["C", 0.0, 0.8333, 0.2416], ["C", 0.0, 0.3333, 0.2416], ["H", 0.1667, 0.6667, 0.2658], ["H", 0.3333, 0.0, 0.2658], ["H", 0.1667, 0.1667, 0.2658], ["H", 0.3333, 0.5, 0.2658], ["H", 0.5, 0.8333, 0.2658], ["H", 0.5, 0.3333, 0.2658], ["H", 0.6667, 0.6667, 0.2658], ["H", 0.8333, 0.0, 0.2658], ["H", 0.6667, 0.1667, 0.2658], ["H", 0.8333, 0.5, 0.2658], ["H", 0.0, 0.8333, 0.2658], ["H", 0.0, 0.3333, 0.2658], ["Ti", 0.9698, 0.8393, 0.7513], ["O", 0.8167, 0.6565, 0.6568], ["O", 0.4642, 0.261, 0.7124], ["O", 0.1768, 0.8344, 0.6567], ["O", 0.116, 0.1649, 0.9118], ["Ti", 0.2508, 0.8428, 0.7514], ["Ti", 0.46, 0.3088, 0.8359], ["O", 0.1616, 0.8621, 0.9613], ["O", 0.9228, 0.5041, 0.801], ["O", 0.5762, 0.751, 0.7631], ["O", 0.668, 0.3244, 0.9629], ["O", 0.5342, 0.8976, 0.9074], ["Zr", 0.397, 0.1933, 0.7551], ["O", 0.3059, 0.3308, 0.8329], ["O", 0.6562, 0.1552, 0.7004], ["O", 0.8855, 0.4276, 0.8628], ["Zr", 0.8528, 0.3463, 0.6865], ["O", 0.6226, 0.4838, 0.8204], ["O", 0.4983, 0.6549, 0.8377], ["O", 0.1668, 0.1847, 0.7056], ["O", 0.5253, 0.0653, 0.8556], ["O", 0.8239, 0.6492, 0.7564], ["O", 0.8168, 0.1543, 0.6566], ["O", 0.3465, 0.6394, 0.9627], ["O", 0.7703, 0.6997, 0.8798], ["Ti", 0.1754, 0.3494, 0.6963], ["O", 0.957, 0.8194, 0.7079], ["O", 0.6855, 0.2052, 0.9099], ["O", 0.8319, 0.1668, 0.9636], ["O", 0.6563, 0.3162, 0.6559], ["O", 0.0171, 0.9963, 0.6563], ["Ti", 0.9502, 0.8608, 0.8599], ["Zr", 0.8682, 0.6705, 0.9194], ["Ti", 0.5006, 0.1738, 0.6827], ["O", 0.8998, 0.946, 0.7666], ["Ti", 0.2101, 0.3336, 0.7981], ["O", 0.3514, 0.5185, 0.712], ["Zr", 0.1247, 0.5447, 0.8843], ["O", 0.0726, 0.3479, 0.859], ["O", 0.3513, 0.9927, 0.6986], ["Ti", 0.3783, 0.6829, 0.8114], ["O", 0.5011, 0.9944, 0.655], ["Ti", 0.4718, 0.5674, 0.7486], ["O", 0.1812, 0.9814, 0.7375], ["O", 0.3412, 0.1749, 0.9617], ["Ti", 0.3376, 0.484, 0.9395], ["O", 0.8391, 0.6802, 0.9627], ["O", 0.81, 0.4874, 0.7075], ["Ti", 0.6614, 0.6516, 0.8439], ["Ti", 0.4987, 0.6562, 0.6816], ["Ti", 0.4138, 0.9429, 0.8876], ["O", 0.528, 0.0097, 0.9628], ["Ti", 0.9164, 0.3314, 0.8291], ["O", 0.2755, 0.5375, 0.9064], ["Zr", 0.1532, 0.004, 0.6887], ["O", 0.5258, 0.4427, 0.7605], ["O", 0.6279, 0.6479, 0.7091], ["O", 0.013, 0.3433, 0.7088], ["O", 0.4137, 0.0049, 0.7642], ["Ti", 0.965, 0.1711, 0.8774], ["O", 0.3358, 0.1532, 0.6564], ["Ti", 0.668, 0.9954, 0.684], ["O", 0.9814, 0.4823, 0.6551], ["Ti", 0.7317, 0.9382, 0.7562], ["O", 0.967, 0.4706, 0.9647], ["Zr", 0.5592, 0.0809, 0.8032], ["O", 0.2056, 0.6044, 0.8343], ["O", 0.6729, 0.8579, 0.962], ["O", 0.7668, 0.9875, 0.7155], ["O", 0.3651, 0.0699, 0.9096], ["O", 0.0267, 0.3039, 0.8003], ["Zr", 0.095, 0.6867, 0.8114], ["O", 0.7257, 0.4582, 0.9159], ["O", 0.8401, 0.0526, 0.9129], ["O", 0.4069, 0.3866, 0.9141], ["O", 0.0166, 0.0293, 0.9629], ["O", 0.2569, 0.7753, 0.8815], ["O", 0.0057, 0.0493, 0.8564], ["O", 0.3366, 0.5191, 0.782], ["O", 0.4943, 0.5241, 0.655], ["O", 0.0243, 0.8698, 0.902], ["Zr", 0.7245, 0.4603, 0.7816], ["O", 0.1714, 0.3445, 0.6555], ["Ti", 0.6903, 0.2502, 0.8694], ["O", 0.3368, 0.6717, 0.656], ["O", 0.4213, 0.175, 0.8076], ["Ti", 0.9971, 0.1778, 0.9386], ["O", 0.5455, 0.3079, 0.8721], ["O", 0.4969, 0.4921, 0.9636], ["O", 0.9931, 0.5814, 0.9136], ["O", 0.8121, 0.1572, 0.8542], ["O", 0.6527, 0.8299, 0.6565], ["Ti", 0.3177, 0.8147, 0.6831], ["Ti", 0.8513, 0.3839, 0.9327], ["O", 0.7088, 0.0586, 0.779], ["O", 0.2561, 0.7164, 0.7798], ["O", 0.7132, 0.2756, 0.8215], ["Ti", 0.7969, 0.6423, 0.6975], ["O", 0.4932, 0.8269, 0.6994], ["O", 0.9822, 0.3287, 0.9143], ["O", 0.1701, 0.3384, 0.963], ["O", 0.6198, 0.2656, 0.7658], ["O", 0.0907, 0.8089, 0.777], ["O", 0.2381, 0.2294, 0.7711], ["Ti", 0.6591, 0.9909, 0.9378], ["O", 0.0625, 0.8038, 0.842], ["Zr", 0.1751, 0.013, 0.9324], ["Zr", 0.5139, 0.2948, 0.9266], ["O", 0.8087, 0.7954, 0.8267], ["O", 0.2107, 0.7308, 0.7161], ["O", 0.4655, 0.8709, 0.8151]]}, "definitions": "The barrier for holes is the channel's valence edge less the insulator's, and that for electrons is the insulator's conduction edge less the channel's. By our own rule, the glass's valence edge passes over one filled level for every 20 anions, which in oxides usually puts it 0.2 to 0.7 eV under the highest, and with nitrogen can put it further. Its conduction edge passes over up to as many empty levels that are spread over fewer than ten atoms.", "run_times": ["r²SCAN and HSE06 on the channel's crystal (8 atoms): 8 s on 16 vCPUs (Intel Xeon).", "melt, quench and vibrations of the glass with PET-MAD, 6 runs (102 atoms): 931 to 2,815 s each on 4 vCPUs (AMD EPYC, Intel Xeon).", "r²SCAN relaxation of the glass in the DFT code, 6 runs (102 atoms): 165 to 732 s each on 16 vCPUs (AMD EPYC, Intel Xeon).", "levels of the glass in the DFT code, once with HSE06 and twice with dielectric-dependent PBE0, 6 runs (102 atoms): 257 to 531 s each on 16 vCPUs (AMD EPYC, Intel Xeon).", "melt and quench of the insulator on the channel with PET-MAD, 10 runs (279 atoms): 669 to 2,172 s each on 16 vCPUs (AMD EPYC, Intel Xeon).", "r²SCAN relaxation of the stack in the DFT code, 10 runs (375 atoms): 197 to 633 s each on 16 vCPUs (AMD EPYC, Intel Xeon)."]}